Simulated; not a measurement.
{"material": "Ru(0001) on IrSi(011) (MnP structure)", "family": "metal films on silicides and a germanide", "design": {"metal": "Ru(0001)", "substrate": "IrSi(011)"}, "interface": "Ru(0001) on IrSi(011) (MnP structure)", "metal_structure": "hcp", "model": "A clean film on a clean face, at 0 K. It is strained to a common cell with at least six of its atoms to a layer, and never to a smaller one or a multiple of that, even where the two lattices match, so it usually meets the face at many different sites. The work of adhesion is the work to part them, or twice the metal's surface energy if that is less. The contact angle follows from it by the Young–Dupré equation.", "method": "r²SCAN+rVV10 with PAW at 450 eV, in the DFT code. The learned potential PET-MAD searched for the face's reconstruction and the film's placing, and DFT relaxed the lowest that it found, with the ceramic's lower half held and the film's outer layers rigid. There is no dipole correction. Each material's crystal and surface energy, and an insulator's band edges, were calculated once beforehand, and aren't among this design's timed runs.", "check_against_measurements": {"summary": "No measurement of wetting was found for these crystals, so the values are unchecked. On insulating oxides and halides, the same method's changes were 0.73 J/m² off, against 0.84 for predicting none.", "properties": {}}, "work_of_adhesion_J_per_m2": 4.18, "work_to_part_J_per_m2": 4.18, "work_to_part_before_sides_relax_J_per_m2": 4.63, "work_to_part_by_PET_MAD_J_per_m2": 3.31, "contact_angle_degrees": 73, "metal_surface_energy_J_per_m2": 3.24, "ceramic_surface_energy_mean_of_both_faces_J_per_m2": 2.0, "first_layer_above_highest_ceramic_atom_angstrom": 1.84, "first_layer_to_nearest_ceramic_atom": {"Ru–Si": {"least_angstrom": 2.24, "mean_angstrom": 2.63}, "Ru–Ir": {"least_angstrom": 2.7, "mean_angstrom": 2.82}}, "in_the_top_angstrom_of_a_cell_of_the_bare_face": "2 Si and 4 Ir", "area_angstrom2": 78.1, "film_principal_strains": [0.0268, 0.0069], "angle_as_laid_between_film_shortest_in_plane_bond_and_face_shortest_repeat_degrees": 0.0, "k_mesh": [5, 2, 1], "crystals": ["IrSi is indexed in Pnma, with a = 5.536 Å, b = 3.232 Å, c = 6.268 Å, as DFT relaxed it. It started from the Crystallography Open Database's entry 1527672, which PET-MAD relaxed first."], "structure_relaxed_by_PET_MAD": {"cell_angstrom": [[5.536, 0.0, 0.0], [0.0, 14.104, 0.0], [0.0, 0.0, 26.394]], "elements": ["Si", "Si", "Si", "Si", "Ir", "Ir", "Ir", "Ir", "Ir", "Ir", "Ir", "Ir", "Si", "Si", "Si", "Si", "Si", "Si", "Si", "Si", "Ir", "Ir", "Ir", "Ir", "Ir", "Ir", "Ir", "Ir", "Si", "Si", "Si", "Si", "Si", "Si", "Si", "Si", "Ir", "Ir", "Ir", "Ir", "Ir", "Ir", "Ir", "Ir", "Si", "Si", "Si", "Si", "Ru", "Ru", "Ru", "Ru", "Ru", "Ru", "Ru", "Ru", "Ru", "Ru", "Ru", "Ru", "Ru", "Ru", "Ru", "Ru", "Ru", "Ru", "Ru", "Ru", "Ru", "Ru", "Ru", "Ru", "Ru", "Ru", "Ru", "Ru", "Ru", "Ru", "Ru", "Ru", "Ru", "Ru", "Ru", "Ru", "Ru", "Ru", "Ru", "Ru", "Ru", "Ru", "Ru", "Ru", "Ru", "Ru", "Ru", "Ru"], "positions_angstrom": [[4.542, 5.687, 5.501], [4.542, 12.739, 5.501], [3.764, 2.162, 5.5], [3.764, 9.214, 5.5], [0.044, 0.661, 6.12], [0.044, 7.713, 6.12], [2.728, 4.188, 6.122], [2.728, 11.24, 6.122], [5.46, 3.663, 6.328], [5.46, 10.715, 6.328], [2.848, 0.137, 6.325], [2.848, 7.189, 6.325], [1.053, 5.709, 6.996], [1.053, 12.761, 6.996], [1.719, 2.183, 6.997], [1.719, 9.235, 6.997], [4.516, 0.158, 8.15], [4.516, 7.21, 8.15], [3.79, 3.684, 8.152], [3.79, 10.736, 8.152], [0.01, 2.192, 8.902], [0.01, 9.244, 8.902], [2.758, 5.718, 8.902], [2.758, 12.77, 8.902], [5.536, 5.232, 9.189], [5.527, 12.237, 9.181], [2.771, 1.732, 9.095], [2.78, 8.763, 9.142], [1.036, 0.218, 9.823], [1.047, 7.277, 9.935], [1.744, 3.706, 10.009], [1.721, 10.736, 10.025], [3.803, 5.18, 11.048], [3.776, 12.203, 11.002], [4.478, 1.716, 10.979], [4.535, 8.828, 11.07], [0.014, 3.662, 11.86], [0.008, 10.754, 12.169], [2.71, 0.253, 11.591], [2.789, 7.274, 11.827], [5.528, 6.676, 11.99], [5.459, 13.664, 11.782], [2.798, 3.162, 12.168], [2.804, 10.388, 12.151], [0.842, 1.544, 12.656], [1.127, 8.698, 12.73], [1.766, 5.237, 12.696], [1.818, 12.537, 12.683], [4.311, 2.224, 14.483], [7.221, 2.257, 14.641], [5.646, 4.532, 14.529], [4.24, 6.896, 14.513], [8.491, 4.484, 14.629], [7.011, 6.902, 14.479], [5.498, 9.287, 14.634], [4.25, 11.581, 14.498], [8.432, 9.164, 14.59], [7.011, 11.429, 14.616], [5.677, 13.933, 14.515], [8.468, 13.957, 14.471], [5.683, 1.393, 16.616], [8.497, 1.38, 16.623], [7.025, 3.799, 16.651], [5.645, 6.113, 16.596], [4.332, 3.732, 16.646], [8.432, 6.131, 16.622], [7.02, 8.45, 16.639], [5.607, 10.831, 16.675], [4.252, 8.41, 16.664], [8.463, 10.791, 16.631], [7.073, 13.152, 16.584], [4.277, 13.168, 16.571], [4.283, 2.176, 18.766], [7.051, 2.176, 18.766], [5.667, 4.527, 18.766], [4.283, 6.878, 18.766], [8.435, 4.527, 18.766], [7.051, 6.878, 18.766], [5.667, 9.228, 18.766], [4.283, 11.579, 18.766], [8.435, 9.228, 18.766], [7.051, 11.579, 18.766], [5.667, 13.93, 18.766], [8.435, 13.93, 18.766], [5.667, 1.393, 20.894], [8.435, 1.393, 20.894], [7.051, 3.744, 20.894], [5.667, 6.094, 20.894], [4.283, 3.744, 20.894], [8.435, 6.094, 20.894], [7.051, 8.445, 20.894], [5.667, 10.795, 20.894], [4.283, 8.445, 20.894], [8.435, 10.795, 20.894], [7.051, 13.146, 20.894], [4.283, 13.146, 20.894]]}, "structure_relaxed_by_DFT": {"cell_angstrom": [[5.536, 0.0, 0.0], [0.0, 14.104, 0.0], [0.0, 0.0, 26.394]], "elements": ["Si", "Si", "Si", "Si", "Ir", "Ir", "Ir", "Ir", "Ir", "Ir", "Ir", "Ir", "Si", "Si", "Si", "Si", "Si", "Si", "Si", "Si", "Ir", "Ir", "Ir", "Ir", "Ir", "Ir", "Ir", "Ir", "Si", "Si", "Si", "Si", "Si", "Si", "Si", "Si", "Ir", "Ir", "Ir", "Ir", "Ir", "Ir", "Ir", "Ir", "Si", "Si", "Si", "Si", "Ru", "Ru", "Ru", "Ru", "Ru", "Ru", "Ru", "Ru", "Ru", "Ru", "Ru", "Ru", "Ru", "Ru", "Ru", "Ru", "Ru", "Ru", "Ru", "Ru", "Ru", "Ru", "Ru", "Ru", "Ru", "Ru", "Ru", "Ru", "Ru", "Ru", "Ru", "Ru", "Ru", "Ru", "Ru", "Ru", "Ru", "Ru", "Ru", "Ru", "Ru", "Ru", "Ru", "Ru", "Ru", "Ru", "Ru", "Ru"], "positions_angstrom": [[4.542, 5.687, 5.501], [4.542, 12.739, 5.501], [3.764, 2.162, 5.5], [3.764, 9.214, 5.5], [0.044, 0.661, 6.12], [0.044, 7.713, 6.12], [2.728, 4.188, 6.122], [2.728, 11.24, 6.122], [5.46, 3.663, 6.328], [5.46, 10.715, 6.328], [2.848, 0.137, 6.325], [2.848, 7.189, 6.325], [1.053, 5.709, 6.996], [1.053, 12.761, 6.996], [1.719, 2.183, 6.997], [1.719, 9.235, 6.997], [4.516, 0.158, 8.15], [4.516, 7.21, 8.15], [3.79, 3.684, 8.152], [3.79, 10.736, 8.152], [0.01, 2.192, 8.902], [0.01, 9.244, 8.902], [2.758, 5.718, 8.902], [2.758, 12.77, 8.902], [5.527, 5.239, 9.211], [5.522, 12.242, 9.179], [2.772, 1.739, 9.097], [2.787, 8.762, 9.16], [1.034, 0.22, 9.781], [1.058, 7.283, 9.902], [1.749, 3.717, 9.97], [1.723, 10.748, 9.974], [3.784, 5.172, 11.05], [3.775, 12.173, 10.982], [4.498, 1.689, 10.97], [4.545, 8.818, 11.069], [0.012, 3.635, 11.854], [0.006, 10.769, 12.143], [2.717, 0.244, 11.533], [2.816, 7.289, 11.857], [5.541, 6.619, 11.916], [5.463, 13.633, 11.73], [2.791, 3.13, 12.141], [2.79, 10.366, 12.101], [0.863, 1.492, 12.587], [1.09, 8.688, 12.641], [1.766, 5.226, 12.644], [1.831, 12.53, 12.617], [4.284, 2.234, 14.415], [7.17, 2.264, 14.567], [5.631, 4.547, 14.47], [4.23, 6.913, 14.428], [8.47, 4.469, 14.55], [6.996, 6.901, 14.423], [5.503, 9.29, 14.556], [4.24, 11.581, 14.447], [8.416, 9.155, 14.515], [6.984, 11.451, 14.544], [5.643, 13.921, 14.448], [8.462, 13.962, 14.417], [5.668, 1.392, 16.55], [8.463, 1.399, 16.55], [7.019, 3.797, 16.58], [5.629, 6.122, 16.534], [4.316, 3.74, 16.568], [8.424, 6.13, 16.543], [7.008, 8.453, 16.568], [5.605, 10.828, 16.6], [4.239, 8.421, 16.58], [8.427, 10.792, 16.554], [7.047, 13.154, 16.518], [4.271, 13.164, 16.514], [4.267, 2.181, 18.646], [7.035, 2.181, 18.646], [5.651, 4.531, 18.646], [4.267, 6.882, 18.646], [8.419, 4.531, 18.646], [7.035, 6.882, 18.646], [5.651, 9.233, 18.646], [4.267, 11.583, 18.646], [8.419, 9.233, 18.646], [7.035, 11.583, 18.646], [5.651, 13.934, 18.646], [8.419, 13.934, 18.646], [5.651, 1.397, 20.774], [8.419, 1.397, 20.774], [7.035, 3.748, 20.774], [5.651, 6.098, 20.774], [4.267, 3.748, 20.774], [8.419, 6.098, 20.774], [7.035, 8.449, 20.774], [5.651, 10.8, 20.774], [4.267, 8.449, 20.774], [8.419, 10.8, 20.774], [7.035, 13.15, 20.774], [4.267, 13.15, 20.774]]}, "notes_on_the_results": {"warnings": ["The ceramic itself would cleave for less than the work of adhesion, at 4.00 J/m²."]}, "run_times": ["search of a film's placings with PET-MAD (96 atoms): 89 s on 16 vCPUs (Intel Xeon).", "r²SCAN+rVV10 relaxation of a slab, 5 runs (48 to 96 atoms): 35 to 383 s each on 16 vCPUs (AMD EPYC, Intel Xeon)."]}